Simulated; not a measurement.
{"formula": "PbNp2O8", "space_group": "C2/m", "property": "relaxed structure and formation energy", "method": {"name": "r²SCAN", "program": "dft", "known_error": "On compounds of Pa to Cm in our tests, with or without rVV10, it missed over 50 measured formation enthalpies by 0.07 to 0.08 eV per atom and 147 volumes by 2.2% on average."}, "notes": ["A learned potential took the relaxation's first steps, and DFT finished it. No distortion of lower symmetry was looked for, except any that an order of spins or orbitals brings, so the crystal may be unstable against one.", "The values with spin–orbit coupling rest on a further run, with no atom moved. All the others leave it out. With Pa to Cm we haven't tested the coupling's effect on the formation energy against measurement, and it can differ much between functionals and between programs.", "The hull is built from a list of measured and predicted phases of these elements, in the same method. Most of those were relaxed by a learned potential and then loosely by DFT, which in a few left the potential's cell as it was.", "In our tests the cohesive energies of Th to Cm missed by up to 1 eV per atom.", "Without spin–orbit coupling, which lowers free atoms of Tl, Pb, Bi and Po, the cohesive energy is too high.", "A label such as O1 counts that element's sites, in the structure's order.", "The formation energy is relative to fcc Pb, α-Np and O₂ molecules.", "Our list of phases has no other structure of this formula, so none was compared.", "Neptunium has no stable isotope, so this crystal is radioactive.", "Its two gaps alone don't show whether spin–orbit coupling has inverted the bands.", "Where empty 5f levels set the gap, that in r²SCAN can be far narrower than a hybrid functional's, and we haven't tested it against measurement.", "With spin–orbit coupling a gap in r²SCAN is usually too narrow, unless the bands are inverted, so it needn't be nearer the real one than the gap without."], "structure": {"cell": {"a": 9.296, "b": 6.791, "c": 5.735, "beta": 102.6}, "sites": [["Pb", "2a", 0, 0, 0], ["Np", "4i", 0.2972, 0, 0.5407], ["O", "4i", 0.2077, 0, 0.7899], ["O", "4i", 0.3948, 0, 0.3007], ["O", "8j", 0.1375, 0.2034, 0.3429]], "relaxed_in": "r²SCAN", "before_relaxation": {"source": "a calculated one from the Alexandria database", "space_group": "C2/m", "cell": {"a": 9.591, "b": 6.843, "c": 5.776, "beta": 102.57}, "sites": [["Pb", "2a", 0, 0, 0], ["Np", "4i", 0.2926, 0, 0.5385], ["O", "4i", 0.2003, 0, 0.7863], ["O", "4i", 0.3932, 0, 0.3027], ["O", "8j", 0.141, 0.2048, 0.3415]]}}, "values": {"formation_energy_eV_per_atom": -2.327, "energy_above_hull_meV_per_atom": 125, "cohesive_energy_eV_per_atom": 5.44, "band_gap_eV": 0.95, "gap_is_direct": false, "least_direct_gap_eV": 0.96, "density_g_per_cm3": 7.61, "volume_Å3_per_atom": 16.06, "magnetic_order": "none", "formation_energy_with_spin_orbit_eV_per_atom": -2.341, "band_gap_with_spin_orbit_eV": 0.61, "least_direct_gap_with_spin_orbit_eV": 0.65, "dimensions_of_bonding": 3, "is_polar": false, "nearest_neighbours_Å": {"Np–O": 1.8, "Pb–O": 2.49}, "neighbours": {"Pb": "6 O (2 at 2.49 and 4 at 2.51 Å) [PbO₆ octahedron, angles 67 to 113°]", "Np": "7 O (2 at 1.80 to 1.81, 4 at 2.16 to 2.17 and 1 at 2.81 Å, the nearest two 177° apart)", "O1": "1 Np at 1.80 Å and 1 Pb at 2.49 Å", "O2": "2 Np at 1.81 and 2.81 Å (114° apart)", "O3": "2 Np at 2.16 and 2.17 Å (109° apart) and 1 Pb at 2.51 Å"}, "shortest_distances_of_other_pairs_Å": {"Np–Np": 3.51, "Pb–Np": 3.68}, "lowest_mixture_of_other_formulas": [{"formula": "PbNpO4", "space_group": "Pbcm", "share_of_atoms": 0.545, "formation_energy_eV_per_atom": -2.509, "structure_is_by_analogy": true}, {"formula": "NpO3", "space_group": "I4/mcm", "share_of_atoms": 0.364, "formation_energy_eV_per_atom": -2.971, "structure_is_by_analogy": true}, {"formula": "O2", "space_group": "C2/m", "share_of_atoms": 0.091, "formation_energy_eV_per_atom": -0.028, "structure_is_from": "the Materials Project"}], "energy_above_that_mixture_meV_per_atom": 125}, "notes_on_the_results": {"notes": ["Through its 6 O, Pb shares edges with 2 Np, and corners with 6 Np. Through its 7 O, Np shares edges with 1 Pb and 3 Np, and corners with 3 Pb.", "No moments survive from a start with parallel spins.", "The band gap is indirect, from the zone-boundary point k = (1, 0, 0) to the zone-boundary point k = (1, 0, −0.5). The least direct gap lies at the zone-boundary point k = (1, 0, 0). Here k is in the reciprocal axes of the conventional cell."]}, "run_times": {"relaxation_and_ground_state": ["The learned potential PET-OMat, first guess at the structure, which DFT may not use (11 atoms): 13 s on 4 vCPUs (Intel Xeon).", "r²SCAN single point, 4 runs (11 atoms): from 23 s (72 k-points) to 61 s (256 k-points) on 4 vCPUs (Intel Xeon), summing to 3.1 min.", "r²SCAN single point (11 atoms, 48 k-points, spin-polarised): 17 s on 16 vCPUs (AMD EPYC).", "r²SCAN relaxation (11 atoms, 5×5×5 k-mesh, 8 steps): 46 s on 16 vCPUs (Intel Xeon).", "r²SCAN single point with band energies (11 atoms, 144 k-points, bands at 188 k-points): 15 s on 16 vCPUs (Intel Xeon).", "r²SCAN single point with band energies (11 atoms, 144 k-points, bands at 10 k-points): 38 s on 4 vCPUs (Intel Xeon).", "r²SCAN+SOC single point with band energies, 2 runs (11 atoms, 72 k-points): 58 s (bands at 12 k-points) and 3.5 min (with a search for the band edges over many further k-points) on 16 vCPUs (Intel Xeon).", "Together these used 1.8 vCPU-hours."]}}